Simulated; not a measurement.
{"formula": "Sr2InF7", "space_group": "P2_1/c", "property": "band gap", "method": {"name": "HSE06, without phonons or spin–orbit coupling, but for the values that name the coupling", "program": "dft"}, "notes": ["HSE06's band edges were sought on its k-mesh, at points where the ground state's bands lie at or near their edges, and where its own levels pointed to a narrower gap. So a place that symmetry doesn't fix is usually taken from those bands, and is only rough.", "Coordinates of k are in the reciprocal axes of the conventional cell."], "structure": {"cell": {"a": 5.46, "b": 12.288, "c": 8.302, "beta": 90.65}, "sites": [["Sr", "4e", 0.2366, 0.0622, 0.3244], ["Sr", "4e", 0.2359, 0.7211, 0.4457], ["In", "4e", 0.2795, 0.1251, 0.7874], ["F", "4e", 0.0126, 0.2448, 0.3065], ["F", "4e", 0.0139, 0.1043, 0.5899], ["F", "4e", 0.2003, 0.5419, 0.2879], ["F", "4e", 0.2079, 0.1414, 0.0348], ["F", "4e", 0.368, 0.5729, 0.6256], ["F", "4e", 0.4941, 0.1042, 0.5745], ["F", "4e", 0.4947, 0.229, 0.2981]], "relaxed_in": "r²SCAN", "starting_structure": "a measured one from the Crystallography Open Database"}, "values": {"band_gap_eV": 7.47, "gap_type": "indirect, but nearly direct", "valence_top_at": "near k = (0.27, 0, 0.05)", "conduction_bottom_at": "Γ", "least_direct_gap_eV": 7.48, "least_direct_gap_at": "Γ", "band_gap_with_spin_orbit_eV": 7.48}, "ground_state": {"method": "r²SCAN", "program": "dft", "energy_above_hull_meV_per_atom": 0, "band_gap_eV": 6.03, "magnetic_order": "none"}, "notes_on_the_results": {"notes": ["The gap with spin–orbit coupling is HSE06's, plus the 0.01 eV that the coupling adds to the gap in r²SCAN on this structure."], "on_the_method": {"known_error": "In our tests on 19 halides to which it gave over 6 eV, HSE06 was 2 eV narrower than the measured gap on average."}}, "run_times": {"this_property": ["HSE06 single point with band energies (40 atoms, 12 k-points, bands at 7 k-points): 3.0 min on 16 vCPUs (AMD EPYC).", "r²SCAN+SOC single point with band energies (40 atoms, 24 k-points, with a search for the band edges over many further k-points): 56 s on 16 vCPUs (AMD EPYC).", "Together these used 63 vCPU-minutes.", "Of these, the runs added for a study of the band edges with spin–orbit coupling (methods run: r²SCAN+SOC) used 15 vCPU-minutes.", "A calculation may also rest on runs that weren't added for it."]}}